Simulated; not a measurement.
{"formula": "La2PdAg3Sn4", "space_group": "P-4m2", "property": "electric field gradients and quadrupole couplings", "method": {"name": "r²SCAN", "program": "our DFT code", "known_error": "In our tests on 74 crystals, 83 quadrupole couplings of various elements lay typically 10% from the measured ones, and within 25% four times in five, though small ones can be far off."}, "notes": ["The gradients are for atoms at rest. Vzz is the tensor's principal value of largest size. A coupling is the size of eQVzz/h, for the isotope's tabulated quadrupole moment Q (Stone, IAEA, INDC(NDS)-0833, 2021). A site's number counts its element's sites in the structure's order.", "Spin–orbit coupling is left out, which can move the gradients at and beside Sn. In our tests it moved some heavy elements' by next to nothing, and Bi's in Bi₂Se₃ by over half.", "The gradient at Pd is what is left of large parts that cancel. In our repeats of gradients over 0.3 × 10²¹ V/m² that passed our other checks, our DFT code's and VASP's sizes differed by over a quarter at 3 of 36 sites of Pd and 12 of 55 of Pt."], "caution": "Some of these results are doubtful; see the notes after them.", "structure": {"cell": {"a": 4.628, "c": 11.306}, "sites": [["La", "2g", 0, 0.5, 0.2363], ["Pd", "1a", 0, 0, 0], ["Ag", "1b", 0.5, 0.5, 0], ["Ag", "2g", 0, 0.5, 0.6404], ["Sn", "1c", 0.5, 0.5, 0.5], ["Sn", "1d", 0, 0, 0.5], ["Sn", "2g", 0, 0.5, 0.8755]], "relaxed_in": "r²SCAN", "starting_structure": "a calculated one from the Alexandria database"}, "values": {"sites": {"La": {"Vzz_1e21_V_per_m2": 3.56, "asymmetry": 0.3, "Vzz_axis": "along c", "isotope": "139La", "quadrupole_coupling_size_MHz": 17.7, "highest_NQR_line_MHz": 3.76}, "Pd": {"Vzz_1e21_V_per_m2": -1.39, "asymmetry": 0.0, "isotope": "105Pd", "quadrupole_coupling_size_MHz": 22.2, "highest_NQR_line_MHz": 6.67}, "Ag1": {"Vzz_1e21_V_per_m2": -1.86, "asymmetry": 0.0}, "Ag2": {"Vzz_1e21_V_per_m2": -1.5, "asymmetry": 0.2}, "Sn1": {"Vzz_1e21_V_per_m2": -16.2, "asymmetry": 0.0}, "Sn2": {"Vzz_1e21_V_per_m2": -15.6, "asymmetry": 0.0}, "Sn3": {"Vzz_1e21_V_per_m2": 3.48, "asymmetry": 0.61}}}, "ground_state": {"method": "r²SCAN", "program": "our DFT code", "energy_above_hull_meV_per_atom": 60, "magnetic_order": "none"}, "notes_on_the_results": {"notes": ["At Pd, Ag1, Ag2, Sn1, Sn2 and Sn3, a coarser mesh of k-points may change the gradient by up to a quarter, or by 0.04 × 10²¹ V/m² where it is small."]}, "run_times": {"this_property": ["Our DFT code, r²SCAN single point with electric field gradients, 2 runs (10 atoms): 24 s (768 k-points) and 56 s (1,620 k-points) on 16 vCPUs (Intel Xeon)."]}}